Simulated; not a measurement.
{"formula": "Ti4Bi3", "space_group": "I-43d", "property": "orbital make-up of the electronic states", "method": {"name": "r²SCAN, with Löwdin's projections of the states", "program": "our DFT code", "known_error": "In our tests on 61 crystals, our DFT code and VASP agreed within 0.05 eV on a centre and 1 point on a share nine times in ten, but another choice of orbitals often changes a share by 10 to 60% of itself, and typically moves a centre by 0.1 eV, or by 0.3 for an early metal's d and 0.7 for a metal's p."}, "notes": ["Our DFT code projects the states on free atoms' orbitals, made orthogonal by Löwdin's method, and our own script averages over energy, so counts and shares are approximate.", "A shell's centre is the mean energy of the middle 80% of its filled states, over all its element's atoms, and its marks are the means around their 10% and 90% points. Its count includes its share of the bonds, so a formally empty shell has one too.", "Energies are from the Fermi level, and states are counted down to −17 eV. A shell may have gaps between its marks, so its centre is a mean and needn't be a level. Weight in a distant band can pull a mark far out, and the centre too.", "Densities of states are of both spins, and are converged to about 5%, except beside narrow peaks and in dips. Those at the Fermi level are averaged over about 0.1 eV, so beside a steep edge they take in its tail.", "The rest of the states lies in shells that aren't named, such as most elements' outer s, or in no orbital, as between the atoms. Most metals' empty p shells aren't projected on, so their neighbours' counts and shares take in part of that weight.", "These states are calculated without spin–orbit coupling, which would split Bi 6p.", "The remaining notes are on the crystal's structure and ground state.", "r²SCAN can give a metal moments that are too large, or that the real one lacks, and can choose the wrong order."], "structure": {"cell": {"a": 8.504}, "sites": [["Ti", "16c", 0.0843, 0.0843, 0.0843], ["Bi", "12a", 0.375, 0, 0.25]], "relaxed_in": "r²SCAN", "starting_structure": "a calculated one from the Open Quantum Materials Database"}, "values": {"filled_shells": {"Ti 3d": {"electrons_per_atom": 2.9, "centre_eV": -1.81, "lower_mark_eV": -4.5, "upper_mark_eV": -0.5}, "Bi 6s": {"electrons_per_atom": 1.7, "centre_eV": -11.83, "lower_mark_eV": -12.6, "upper_mark_eV": -9.9}, "Bi 6p": {"electrons_per_atom": 3.9, "centre_eV": -3.56, "lower_mark_eV": -5.4, "upper_mark_eV": -1.7}}, "states_at_the_fermi_level_per_eV_per_atom": 0.53, "mean_states_per_eV_per_atom_in_ranges_from_the_fermi_level": {"−1.5 to 0 eV": 0.67, "−0.3 to 0 eV": 0.41, "0 to 0.3 eV": 0.94, "0 to 1.5 eV": 1.48}, "shares_at_the_fermi_level_percent": {"Ti 3d": 86, "Bi 6p": 7, "the rest": 6}, "states_at_the_fermi_level_per_eV_per_atom_of_its_element": {"Ti 3d": 0.8, "Bi 6s": 0.005, "Bi 6p": 0.086}}, "ground_state": {"method": "r²SCAN", "program": "our DFT code", "energy_above_hull_meV_per_atom": 74, "magnetic_order": "antiferromagnetic"}, "notes_on_the_results": {"notes": ["Within 1.5 eV of the Fermi level the density of states, per eV and atom and averaged over about 0.1 eV, is highest (2.44) at +0.80 eV. It stays above half of that from +0.33 to +1.08 eV. Within 1.5 eV of the Fermi level it is lowest (0.15) at the lower end of that range."]}, "run_times": {"this_property": ["Our DFT code, r²SCAN single point with density of states (14 atoms, 6×6×6 k-mesh, 11×11×11 k-mesh for the density of states, spin-polarised): 67 s on 16 vCPUs (AMD EPYC)."]}}